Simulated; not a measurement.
{"formula": "CaCo5As3", "space_group": "Cmcm", "property": "Bader charges", "method": {"name": "r²SCAN, with Bader's analysis of the density", "program": "our DFT code", "known_error": "In our tests on over 100 crystals, our DFT code's and VASP's mean charges of an element differed by 0.01 e in the median, and by about 0.3 e at most, in perchlorates, where our DFT code's match a calculation with all the electrons."}, "notes": ["A Bader charge is not an oxidation state: in a salt it's usually smaller, and in an alloy it also counts how the atoms share the space.", "Our own script averages the atoms' charges, and gives any maximum of the density on a bond between two like atoms of a non-metal or metalloid to those atoms.", "Electrons between the atoms, as in an electride, count as an atom's unless the density has a maximum there.", "The remaining notes are on the crystal's structure and ground state.", "r²SCAN puts the magnetic metals Cr, Fe and Co too low in energy beside many of their compounds, so one that has been made can seem unstable, most of all where that element is among its competing phases.", "r²SCAN can give a metal moments that are too large, or that the real one lacks, and can choose the wrong order."], "values": {"mean_charges_e": {"Ca": 1.43, "Co": 0.07, "As": -0.6}, "mean_basin_volumes_Å3": {"Ca": 13.6, "Co": 12.1, "As": 18.2}}, "structure": {"cell": {"a": 3.71, "b": 12.006, "c": 11.568}, "sites": [["Ca", "4c", 0, 0.1624, 0.25], ["Co", "4a", 0, 0, 0], ["Co", "8f", 0, 0.193, 0.5643], ["Co", "8f", 0, 0.4521, 0.1487], ["As", "4c", 0, 0.8797, 0.25], ["As", "8f", 0, 0.3795, 0.5433]], "relaxed_in": "r²SCAN", "starting_structure": "a calculated one from the Alexandria database"}, "ground_state": {"method": "r²SCAN", "program": "our DFT code", "energy_above_hull_meV_per_atom": 69, "magnetic_order": "antiferromagnetic"}, "run_times": {"this_property": ["Our DFT code, r²SCAN single point with Bader charges (36 atoms, 162 k-points, spin-polarised): 8.8 min on 16 vCPUs (Intel Xeon)."]}}